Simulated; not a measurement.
{"formula": "VF4", "space_group": "Cmmm", "property": "orbital make-up of the electronic states", "method": {"name": "r²SCAN+U+rVV10 (U = 1 eV on V), with Löwdin's projections of the states", "program": "our DFT code", "known_error": "In our tests on eleven compounds of Cr to Ni, VASP's U, which acts on other orbitals than our DFT code's, gave the d states 1 to 9 points more of the valence edge, in one made the lowest empty state another band's, and moved the d states' centre up by up to 0.4 eV and the anion's p down by up to 0.6 in the five where those were compared, while another choice of orbitals often changes a share by 10 to 60% of itself."}, "notes": ["Our DFT code projects the states on free atoms' orbitals, made orthogonal by Löwdin's method, and our own script averages over energy, so counts and shares are approximate.", "A shell's centre is the mean energy of the middle 80% of its filled states, over all its element's atoms, and its marks are the means around their 10% and 90% points. Its count includes its share of the bonds, so a formally empty shell has one too.", "What a shell has below the lowest energy that is counted, as in the 2s bands of N, O and F, is left out, so its count can be short.", "Energies are from the valence-band top, and states are counted down to −12 eV. A shell may have gaps between its marks, so its centre is a mean and needn't be a level. Weight in a distant band can pull a mark far out, and the centre too.", "The U lowers the filled states of the shell that it acts on and raises the empty ones, so these figures depend on its size.", "The shares of the highest filled and the lowest empty state are means over any states that are degenerate with them. Those within 0.3 eV can differ, since a flatter band nearby can outweigh that state.", "The rest of the states lies in shells that aren't named, such as most elements' outer s, or in no orbital, as between the atoms. Most metals' empty p shells aren't projected on, so their neighbours' counts and shares take in part of that weight.", "The remaining notes are on the crystal's structure and ground state.", "In our tests on five chlorides and bromides, the gap in r²SCAN with a U was up to 1.5 eV too narrow. We have tested no fluoride, whose gap may be several eV too narrow.", "r²SCAN+U+rVV10 can choose the wrong magnetic order, or give one to a crystal that really has none.", "A U can give moments to a compound with one d electron that really has none, as it does the metal SrVO₃, and VO₂, whose ions really pair."], "caution": "The crystal's structure or ground state is in some doubt; see the notes after the results.", "values": {"filled_shells": {"V 3d": {"electrons_per_atom": 2.7, "centre_eV": -3.51, "lower_mark_eV": -5.5, "upper_mark_eV": -0.1}, "F 2p": {"electrons_per_atom": 5.5, "centre_eV": -3.62, "lower_mark_eV": -5.3, "upper_mark_eV": -2.3}}, "shares_within_0.3_eV_of_the_valence_band_top_percent": {"V 3d": 77, "F 2p": 21, "the rest": 2}, "shares_within_0.3_eV_of_the_conduction_band_bottom_percent": {"V 3d": 76, "F 2p": 22, "the rest": 2}, "shares_of_the_highest_filled_state_percent": {"V 3d": 74, "F 2p": 24, "the rest": 2}, "shares_of_the_lowest_empty_state_percent": {"V 3d": 78, "F 2p": 21}, "other_spins_edge_below_the_valence_band_top_eV": 1.94, "other_spins_edge_above_the_conduction_band_bottom_eV": 0.69, "top_and_bottom_have_opposite_spins": false}, "structure": {"cell": {"a": 5.751, "b": 7.081, "c": 3.019}, "sites": [["V", "2a", 0, 0, 0], ["F", "4h", 0.2111, 0, 0.5], ["F", "4i", 0, 0.2449, 0]], "relaxed_in": "r²SCAN+U+rVV10 (U = 1 eV on V)", "starting_structure": "a calculated one from the Materials Project"}, "ground_state": {"method": "r²SCAN+U+rVV10", "program": "our DFT code", "energy_above_hull_meV_per_atom": 52, "magnetic_order": "ferromagnetic", "kind_of_order_is_decided_in_this_method": false}, "notes_on_the_results": {"notes": ["The remaining notes are on the crystal's structure and ground state.", "The crystal lies 52 meV per atom above another structure of this formula, a measured one (COD 1539645) in space group P2_1/c.", "The magnetic order is undecided, since the lowest states are too close to rank with confidence.", "The electrons with a U may settle in several states, and this is the lowest that a search found in this cell."]}, "run_times": {"this_property": ["Our DFT code, r²SCAN+U+rVV10 single point with density of states (5 atoms, 288 k-points, 3,042-point k-mesh for the density of states, spin-polarised): 12 s on 16 vCPUs (Intel Xeon)."]}}